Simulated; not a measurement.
{"formula": "C16H18N4O2", "space_group": "P-1", "property": "electric field gradients and quadrupole couplings", "method": {"name": "r²SCAN+rVV10", "program": "dft", "known_error": "In our tests on 74 crystals, 83 quadrupole couplings of various elements lay typically 10% from the measured ones, and within 25% four times in five, though small ones can be far off."}, "notes": ["The gradients are for atoms at rest. Vzz is the tensor's principal value of largest size. A coupling is the size of eQVzz/h, for the isotope's tabulated quadrupole moment Q (Stone, IAEA, INDC(NDS)-0833, 2021). A site's number counts its element's sites in the structure's order.", "Our tests had no ²H, and no ¹⁴N in a molecule. Where water or a CH₃, NH₃ or NH₄ group turns, a measured coupling is an average, and can be far smaller.", "The remaining notes are on the crystal's structure and ground state.", "In a crystal of molecules, the gap in r²SCAN+rVV10 was typically 35 to 45% narrower than by G₀W₀ in our tests."], "structure": {"cell": {"a": 5.197, "b": 7.025, "c": 9.593, "alpha": 82.39, "beta": 76.97, "gamma": 82.19}, "sites": [["C", "2i", 0.0242, 0.2769, 0.3081], ["C", "2i", 0.0234, 0.7588, 0.4021], ["C", "2i", 0.0549, 0.7793, 0.2416], ["C", "2i", 0.203, 0.6511, 0.5985], ["C", "2i", 0.2152, 0.171, 0.5131], ["C", "2i", 0.2371, 0.1851, 0.3656], ["C", "2i", 0.3798, 0.7739, 0.0129], ["C", "2i", 0.3981, 0.5709, 0.9687], ["H", "2i", 0.0329, 0.2934, 0.1932], ["H", "2i", 0.2022, 0.5184, 0.0024], ["H", "2i", 0.2345, 0.8725, 0.9646], ["H", "2i", 0.3711, 0.5718, 0.6381], ["H", "2i", 0.3764, 0.1081, 0.5644], ["H", "2i", 0.4172, 0.1259, 0.2961], ["H", "2i", 0.4552, 0.7557, 0.2232], ["H", "2i", 0.4497, 0.5788, 0.8512], ["H", "2i", 0.4275, 0.1697, 0.0225], ["O", "2i", 0.1405, 0.1996, 0.815], ["N", "2i", 0.2304, 0.672, 0.4558], ["N", "2i", 0.3069, 0.7755, 0.1679]], "relaxed_in": "r²SCAN+rVV10", "starting_structure": "a measured one from the Crystallography Open Database"}, "values": {"sites": {"C1": {"Vzz_1e21_V_per_m2": 2.96, "asymmetry": 0.16}, "C2": {"Vzz_1e21_V_per_m2": 2.53, "asymmetry": 0.51}, "C3": {"Vzz_1e21_V_per_m2": 3.35, "asymmetry": 0.37}, "C4": {"Vzz_1e21_V_per_m2": 3.22, "asymmetry": 0.63}, "C5": {"Vzz_1e21_V_per_m2": 3.13, "asymmetry": 0.03}, "C6": {"Vzz_1e21_V_per_m2": 3.58, "asymmetry": 0.12}, "C7": {"Vzz_1e21_V_per_m2": 3.02, "asymmetry": 0.34}, "C8": {"Vzz_1e21_V_per_m2": -0.47, "asymmetry": 0.76}, "H1": {"Vzz_1e21_V_per_m2": 2.88, "asymmetry": 0.06, "isotope": "2H", "quadrupole_coupling_size_MHz": 0.199, "highest_NQR_line_MHz": 0.152}, "H2": {"Vzz_1e21_V_per_m2": 2.74, "asymmetry": 0.03, "isotope": "2H", "quadrupole_coupling_size_MHz": 0.19, "highest_NQR_line_MHz": 0.144}, "H3": {"Vzz_1e21_V_per_m2": 2.65, "asymmetry": 0.07, "isotope": "2H", "quadrupole_coupling_size_MHz": 0.183, "highest_NQR_line_MHz": 0.14}, "H4": {"Vzz_1e21_V_per_m2": 2.74, "asymmetry": 0.07, "isotope": "2H", "quadrupole_coupling_size_MHz": 0.19, "highest_NQR_line_MHz": 0.145}, "H5": {"Vzz_1e21_V_per_m2": 2.93, "asymmetry": 0.05, "isotope": "2H", "quadrupole_coupling_size_MHz": 0.203, "highest_NQR_line_MHz": 0.155}, "H6": {"Vzz_1e21_V_per_m2": 2.81, "asymmetry": 0.05, "isotope": "2H", "quadrupole_coupling_size_MHz": 0.194, "highest_NQR_line_MHz": 0.148}, "H7": {"Vzz_1e21_V_per_m2": 3.31, "asymmetry": 0.16, "isotope": "2H", "quadrupole_coupling_size_MHz": 0.229, "highest_NQR_line_MHz": 0.181}, "H8": {"Vzz_1e21_V_per_m2": 2.76, "asymmetry": 0.02, "isotope": "2H", "quadrupole_coupling_size_MHz": 0.191, "highest_NQR_line_MHz": 0.144}, "H9": {"Vzz_1e21_V_per_m2": 2.7, "asymmetry": 0.06, "isotope": "2H", "quadrupole_coupling_size_MHz": 0.187, "highest_NQR_line_MHz": 0.143}, "O": {"Vzz_1e21_V_per_m2": -14.3, "asymmetry": 0.36, "isotope": "17O", "quadrupole_coupling_size_MHz": 8.87, "highest_NQR_line_MHz": 2.6}, "N1": {"Vzz_1e21_V_per_m2": -9.78, "asymmetry": 0.31, "Vzz_axis": "at 58° to its shortest bond (to C)", "isotope": "14N", "quadrupole_coupling_size_MHz": 4.83, "highest_NQR_line_MHz": 4.01}, "N2": {"Vzz_1e21_V_per_m2": -6.86, "asymmetry": 0.35, "Vzz_axis": "at 87° to the line to its nearest atom, an H", "isotope": "14N", "quadrupole_coupling_size_MHz": 3.39, "highest_NQR_line_MHz": 2.84}}}, "ground_state": {"method": "r²SCAN+rVV10", "program": "dft", "energy_above_hull_meV_per_atom": 162, "magnetic_order": "none"}, "notes_on_the_results": {"notes": ["By Löwdin's projections, N1's p orbital along the axis of Vzz holds 1.61 electrons, and the two across it 1.14 each on average; N2's p orbital along the axis of Vzz holds 1.59 electrons, and the two across it 1.24 each on average. These counts move charge from anions to cations, so they compare only between sites with like neighbours, and to about 0.03 electron. In our tests such counts followed large changes of a gradient, but not always those of about 10%.", "The remaining notes are on the crystal's structure and ground state.", "Its volume ends 8% smaller than in the measured structure from which it began. The calculation leaves out thermal and zero-point expansion."]}, "run_times": {"this_property": ["r²SCAN+rVV10 single point with electric field gradients (40 atoms, 126 k-points): 16 s on 16 vCPUs (AMD EPYC).", "r²SCAN+rVV10 single point (40 atoms, 126 k-points): 25 s on 16 vCPUs (AMD EPYC).", "Together these used 11 vCPU-minutes."]}}